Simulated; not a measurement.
{"material": "amorphous SiO₂/largely crystalline HfO₂ with an oxide layer of 75% Ti and 25% Lu", "family": "dipole layers between amorphous silica and largely crystalline hafnia", "design": {"dopant": "Ti", "codopant": "Lu", "share": 25}, "added_cations_1e14_per_cm2": {"Lu": 1.81, "Ti": 5.44}, "method": "Learned potentials made this structure. NEP89 quenched the two films, and PET-MAD relaxed them, and then, with every mass set to 25 u, melted the middle of the stack at 5000 K, held it at 3200 K for 4.5 ps, cooled it to 1400 K in 9 ps and then to 100 K, and relaxed it. r²SCAN at 500 eV (PAW, Γ point, dipole correction) then relaxed it for up to 12 steps, towards 0.12 eV/Å. Atoms tagged 0 stayed where the potentials put them, and those tagged 2 moved as one body. The undoped stacks' and crystalline oxides' values were calculated beforehand in the DFT code, with the same PAW files. A threshold shift is the vacuum step of a blank, which is the same stack with a layer of HfO₂, less this stack's.", "check_against_measurements": "This method missed its check: for six elements, differences between mean shifts were 0.32 V off, where 0.25 was allowed and predicting no change gives 0.44. That supports a large change's direction, and not its size. The other quantities are unchecked. No measured shift was compared for Lu. Measured with Ti alone, in other stacks: about +0.25 V for 1 nm of its oxide (Maeng et al., Applied Physics Letters 96, 082905, 2010).", "limits": "There is no silicon channel, gate metal or fixed charge, and the layer was put at the interface by hand. The potentials have no explicit long-range electrostatics. PET-MAD's energies favour large dipoles more than r²SCAN's do, so it probably exaggerates differences between layers. The slab's free faces can set its gap. The melt's height is fixed by an assumed volume for each oxide, which the added thickness mostly repeats.", "note": "This is one small glass. Its step scatters from glass to glass by 0.6 to 1.2 V, depending on the layer, so only the mean of many is a prediction. A state's shares are as the DFT code divides it among the atoms, and another division would give other shares.", "zero_of_the_shifts": "The blank only adds HfO₂ to HfO₂, which should shift nothing, yet its vacuum step lies 0.26 ± 0.05 V from that of the stack with no layer, for an unknown cause. So the zero of these shifts is unsure by about that much, and those from the blank were mostly more negative than the measured ones. This layer's mean shift is negative from the blank and positive from the stack with no layer, so the calculation doesn't show which way it moves a threshold.", "threshold_shift_of_all_cells_V": {"mean": -0.099, "standard_error": 0.064, "cells": 126, "mean_from_the_stack_with_no_layer": 0.167}, "r2SCAN": {"vacuum_step_hafnia_less_silica_eV": -0.984, "slab_gap_eV": 3.068, "highest_filled_state_shares": {"O": 0.92, "Si": 0.01, "Hf": 0.04, "Lu": 0.02, "Ti": 0.02}, "lowest_empty_state_shares": {"O": 0.21, "Si": 0.0, "Hf": 0.05, "Lu": 0.0, "Ti": 0.74}, "threshold_shift_V": -0.405, "largest_force_left_eV_per_angstrom": 0.111, "dopants": {"Lu": {"effective_coordination_number": 4.39, "oxygen_bond_angstrom": 2.131, "share_of_its_oxygens_on_Si": 0.44, "share_of_its_oxygens_on_Hf": 0.44}, "Ti": {"effective_coordination_number": 4.57, "oxygen_bond_angstrom": 1.887, "share_of_its_oxygens_on_Si": 0.23, "share_of_its_oxygens_on_Hf": 0.65}}, "Si_O_Si_bridges": 43, "oxygens_on_one_Si": 10, "O_O_bonds": 0}, "structure_from_the_learned_potentials": {"cell_angstrom": [10.5, 10.5, 29.0], "elements": "O O O Si O O Si Si O O O O O O Si O O Si Si O O O Si O O Si Si Si Si O O O Si Si O O O O O O O O O Si O Si O O O O O O Si Si Si O Si O Si O Si O O Si O Si Si O O O O O O O Hf O O O Hf O O O Hf O O O O Hf Hf Hf O Hf Hf Hf O Hf Hf O Hf O Hf Hf O O O Hf Hf O O O O O Hf O O O Hf O O O Hf Hf O Hf O Hf Hf O O O O O O O O O Hf O O O O O O O Lu O O O O Lu O O O Ti Ti O Ti O O O O O Ti Ti O O Ti", "tags": "00101011101100111000011000001111010101111000110011001100011111110000110021212221121112122211212111211121221221111212221222212111111222112222121211111111111111111111111", "positions_angstrom": [[1.993, 1.491, 8.91], [4.124, 2.274, 7.514], [0.602, 10.455, 11.398], [9.264, 4.665, 5.989], [8.536, 10.398, 10.581], [5.684, 2.677, 5.482], [4.473, 10.06, 9.626], [1.05, 4.778, 13.111], [8.539, 2.354, 9.462], [8.797, 4.752, 7.544], [4.341, 7.611, 12.485], [0.924, 5.608, 9.451], [2.145, 7.383, 7.974], [10.11, 0.345, 8.666], [6.47, 4.831, 11.007], [6.885, 8.165, 12.236], [3.117, 3.766, 9.747], [0.971, 0.713, 7.903], [4.201, 2.12, 5.908], [4.209, 0.537, 5.546], [8.827, 8.846, 5.999], [8.742, 1.123, 16.502], [8.589, 0.671, 9.134], [0.707, 1.694, 6.62], [6.186, 9.282, 5.978], [2.077, 8.446, 6.741], [9.853, 7.606, 6.309], [4.667, 9.713, 6.366], [5.325, 2.002, 11.722], [2.049, 8.472, 12.181], [5.251, 4.144, 15.062], [7.127, 4.778, 9.516], [0.854, 7.152, 8.938], [8.414, 4.735, 13.556], [7.365, 2.613, 7.613], [6.728, 1.406, 12.248], [4.688, 10.034, 7.955], [2.902, 9.758, 10.015], [9.454, 8.893, 12.781], [0.711, 8.246, 10.079], [4.504, 2.252, 13.14], [10.065, 7.369, 7.935], [2.804, 2.816, 5.335], [7.881, 3.848, 8.53], [4.794, 0.982, 10.488], [4.876, 2.58, 14.743], [1.689, 9.894, 7.346], [1.978, 3.761, 7.612], [8.177, 3.238, 14.084], [2.948, 6.198, 10.812], [3.549, 8.567, 6.066], [7.71, 10.076, 8.002], [1.605, 9.344, 10.845], [2.09, 4.889, 10.343], [2.926, 2.761, 8.48], [8.186, 3.61, 5.316], [1.425, 3.113, 6.226], [5.283, 8.807, 10.241], [5.61, 7.737, 11.44], [3.591, 2.137, 15.668], [2.9, 7.04, 12.176], [7.834, 5.833, 14.631], [0.738, 1.845, 16.032], [9.519, 10.267, 11.883], [9.304, 6.249, 5.572], [7.235, 2.443, 5.99], [7.643, 9.903, 6.392], [7.726, 0.898, 5.7], [7.6, 4.906, 12.146], [1.378, 4.226, 11.625], [0.268, 4.088, 5.656], [0.856, 7.983, 5.757], [8.395, 4.812, 23.631], [7.688, 2.99, 18.076], [1.851, 3.059, 23.255], [4.81, 6.376, 17.783], [8.393, 1.312, 23.627], [0.379, 10.06, 21.87], [9.766, 8.309, 22.157], [10.098, 1.201, 20.116], [2.406, 4.842, 16.466], [0.377, 3.061, 21.868], [3.442, 4.701, 18.296], [8.056, 10.083, 18.275], [2.132, 6.711, 18.023], [3.102, 10.067, 21.672], [4.872, 1.284, 20.047], [1.852, 10.06, 23.258], [1.852, 6.558, 23.251], [7.102, 6.559, 23.259], [2.858, 9.969, 18.017], [6.274, 3.071, 19.618], [4.518, 8.312, 22.154], [3.735, 1.302, 18.375], [3.146, 8.312, 23.624], [1.048, 10.047, 19.733], [6.209, 6.439, 19.385], [10.083, 4.62, 16.586], [7.098, 3.059, 23.256], [1.982, 4.787, 19.665], [8.928, 4.665, 18.275], [0.764, 6.68, 19.689], [0.703, 1.31, 23.684], [1.942, 6.221, 13.213], [3.146, 4.809, 23.622], [9.765, 1.31, 22.156], [1.072, 2.946, 19.723], [5.954, 8.313, 23.684], [5.628, 3.058, 21.866], [7.516, 10.22, 14.487], [10.172, 8.392, 20.075], [4.764, 4.887, 20.001], [6.498, 10.016, 19.654], [3.104, 6.561, 21.668], [9.446, 8.874, 16.299], [5.63, 6.561, 21.869], [4.513, 1.309, 22.156], [0.705, 4.812, 23.681], [4.885, 8.32, 19.887], [8.353, 10.06, 21.673], [7.101, 10.06, 23.256], [9.764, 4.81, 22.156], [8.396, 8.31, 23.629], [6.116, 5.778, 15.86], [0.705, 8.307, 23.682], [3.482, 8.173, 18.446], [7.004, 0.09, 16.401], [9.993, 6.676, 18.073], [2.132, 8.292, 19.887], [7.399, 1.34, 19.819], [10.031, 4.899, 20.024], [8.352, 6.56, 21.673], [0.38, 6.559, 21.862], [5.953, 4.81, 23.681], [5.495, 0.058, 17.89], [0.451, 6.851, 15.262], [4.517, 4.81, 22.152], [5.952, 1.309, 23.682], [3.099, 3.055, 21.669], [3.144, 1.311, 23.632], [7.305, 4.828, 19.757], [8.35, 3.063, 21.672], [2.186, 1.248, 19.816], [5.632, 10.061, 21.863], [7.492, 8.108, 14.161], [4.885, 3.125, 18.138], [6.986, 8.522, 16.529], [5.556, 3.497, 11.118], [10.12, 2.898, 18.394], [0.639, 8.353, 13.907], [7.336, 8.1, 19.385], [1.571, 3.737, 14.186], [2.383, 2.866, 18.0], [0.784, 5.926, 16.648], [1.972, 3.05, 15.839], [5.597, 7.221, 14.847], [8.886, 1.456, 18.505], [9.298, 1.004, 12.909], [9.973, 5.117, 13.23], [1.121, 9.908, 15.078], [6.118, 1.625, 15.209], [0.182, 0.01, 18.021], [7.751, 1.47, 13.716], [8.431, 8.168, 17.609], [5.684, 6.215, 10.87], [7.451, 6.116, 17.552], [10.486, 0.149, 16.219]]}, "structure_after_r2SCAN": {"cell_angstrom": [10.5, 10.5, 29.0], "elements": "O O O Si O O Si Si O O O O O O Si O O Si Si O O O Si O O Si Si Si Si O O O Si Si O O O O O O O O O Si O Si O O O O O O Si Si Si O Si O Si O Si O O Si O Si Si O O O O O O O Hf O O O Hf O O O Hf O O O O Hf Hf Hf O Hf Hf Hf O Hf Hf O Hf O Hf Hf O O O Hf Hf O O O O O Hf O O O Hf O O O Hf Hf O Hf O Hf Hf O O O O O O O O O Hf O O O O O O O Lu O O O O Lu O O O Ti Ti O Ti O O O O O Ti Ti O O Ti", "tags": "00101011101100111000011000001111010101111000110011001100011111110000110021212221121112122211212111211121221221111212221222212111111222112222121211111111111111111111111", "positions_angstrom": [[1.993, 1.491, 8.91], [4.124, 2.274, 7.514], [0.612, 10.46, 11.378], [9.264, 4.665, 5.989], [8.541, 10.402, 10.581], [5.684, 2.677, 5.482], [4.48, 10.054, 9.618], [1.061, 4.783, 13.072], [8.536, 2.355, 9.457], [8.797, 4.752, 7.544], [4.353, 7.606, 12.463], [0.921, 5.605, 9.435], [2.145, 7.383, 7.974], [10.11, 0.345, 8.666], [6.476, 4.822, 10.995], [6.898, 8.15, 12.199], [3.137, 3.775, 9.733], [0.971, 0.713, 7.903], [4.201, 2.12, 5.908], [4.209, 0.537, 5.546], [8.827, 8.846, 5.999], [8.755, 1.141, 16.442], [8.59, 0.671, 9.131], [0.707, 1.694, 6.62], [6.186, 9.282, 5.978], [2.077, 8.446, 6.741], [9.853, 7.606, 6.309], [4.667, 9.713, 6.366], [5.35, 1.994, 11.694], [2.075, 8.477, 12.153], [5.25, 4.146, 14.989], [7.14, 4.794, 9.508], [0.854, 7.152, 8.938], [8.431, 4.735, 13.534], [7.365, 2.613, 7.613], [6.768, 1.426, 12.212], [4.688, 10.034, 7.955], [2.909, 9.768, 10.003], [9.467, 8.9, 12.762], [0.719, 8.249, 10.074], [4.516, 2.23, 13.102], [10.065, 7.369, 7.935], [2.804, 2.816, 5.335], [7.881, 3.848, 8.53], [4.817, 0.972, 10.468], [4.893, 2.579, 14.694], [1.689, 9.894, 7.346], [1.978, 3.761, 7.612], [8.208, 3.245, 14.087], [2.95, 6.211, 10.774], [3.549, 8.567, 6.066], [7.71, 10.076, 8.002], [1.616, 9.352, 10.829], [2.097, 4.894, 10.315], [2.926, 2.761, 8.48], [8.186, 3.61, 5.316], [1.425, 3.113, 6.226], [5.275, 8.786, 10.219], [5.617, 7.722, 11.414], [3.609, 2.132, 15.619], [2.914, 7.042, 12.144], [7.856, 5.839, 14.6], [0.747, 1.848, 15.972], [9.535, 10.276, 11.87], [9.304, 6.249, 5.572], [7.235, 2.443, 5.99], [7.643, 9.903, 6.392], [7.726, 0.898, 5.7], [7.607, 4.889, 12.13], [1.388, 4.223, 11.591], [0.268, 4.088, 5.656], [0.856, 7.983, 5.757], [8.427, 4.83, 23.553], [7.701, 2.992, 18.017], [1.883, 3.077, 23.177], [4.806, 6.384, 17.697], [8.424, 1.331, 23.549], [0.411, 10.078, 21.792], [9.798, 8.328, 22.079], [10.127, 1.217, 20.045], [2.417, 4.851, 16.401], [0.409, 3.08, 21.79], [3.452, 4.709, 18.227], [8.061, 10.091, 18.214], [2.126, 6.732, 17.95], [3.134, 10.085, 21.594], [4.904, 1.293, 19.973], [1.883, 10.078, 23.18], [1.884, 6.577, 23.173], [7.134, 6.578, 23.181], [2.876, 9.975, 17.942], [6.294, 3.077, 19.549], [4.549, 8.33, 22.076], [3.749, 1.31, 18.31], [3.178, 8.33, 23.546], [1.074, 10.063, 19.672], [6.218, 6.444, 19.309], [10.075, 4.633, 16.512], [7.13, 3.078, 23.178], [2.005, 4.805, 19.592], [8.934, 4.676, 18.209], [0.773, 6.698, 19.612], [0.734, 1.329, 23.606], [1.958, 6.218, 13.179], [3.178, 4.828, 23.544], [9.797, 1.328, 22.078], [1.087, 2.964, 19.646], [5.986, 8.332, 23.606], [5.659, 3.077, 21.788], [7.526, 10.222, 14.446], [10.192, 8.418, 19.99], [4.781, 4.911, 19.921], [6.512, 10.034, 19.589], [3.136, 6.58, 21.59], [9.449, 8.905, 16.261], [5.662, 6.58, 21.791], [4.545, 1.328, 22.078], [0.736, 4.831, 23.603], [4.902, 8.335, 19.812], [8.385, 10.079, 21.595], [7.132, 10.078, 23.178], [9.795, 4.829, 22.078], [8.428, 8.328, 23.551], [6.098, 5.787, 15.802], [0.736, 8.326, 23.604], [3.485, 8.184, 18.387], [7.017, 0.106, 16.352], [9.995, 6.678, 18.009], [2.154, 8.305, 19.83], [7.433, 1.349, 19.763], [10.056, 4.913, 19.944], [8.384, 6.578, 21.595], [0.412, 6.578, 21.784], [5.985, 4.828, 23.603], [5.513, 0.082, 17.823], [0.451, 6.856, 15.205], [4.548, 4.828, 22.074], [5.983, 1.328, 23.604], [3.13, 3.074, 21.591], [3.176, 1.33, 23.554], [7.322, 4.842, 19.691], [8.381, 3.082, 21.594], [2.211, 1.266, 19.752], [5.664, 10.079, 21.785], [7.535, 8.112, 14.118], [4.897, 3.137, 18.079], [6.991, 8.535, 16.483], [5.565, 3.489, 11.089], [10.131, 2.918, 18.324], [0.673, 8.359, 13.87], [7.346, 8.104, 19.327], [1.59, 3.738, 14.137], [2.393, 2.877, 17.932], [0.788, 5.921, 16.588], [1.989, 3.049, 15.788], [5.631, 7.23, 14.777], [8.912, 1.467, 18.449], [9.334, 1.007, 12.904], [9.985, 5.119, 13.183], [1.154, 9.902, 15.049], [6.141, 1.639, 15.16], [0.2, 0.058, 17.965], [7.781, 1.483, 13.69], [8.428, 8.178, 17.567], [5.672, 6.195, 10.867], [7.447, 6.119, 17.477], [10.492, 0.162, 16.165]]}, "run_times": ["melt and quench of 2 cells with the learned potential PET-MAD, 64 runs (167 atoms): 2,076 to 5,847 s each on 4 vCPUs (AMD EPYC, Intel Xeon).", "r²SCAN relaxation, 128 runs (167 atoms): 122 to 1,165 s each on 16 vCPUs (AMD EPYC, Intel Xeon).", "HSE06 single point, 4 runs (167 atoms): 754 to 1,381 s each on 16 vCPUs (Intel Xeon)."]}